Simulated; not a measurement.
{"material": "amorphous As₂₃Se₄₂Te₃₅", "family": "selector and phase-change alloys", "design": {"base": "Se", "second": "As", "second_percent": 23, "third": "Te", "third_percent": 35, "fourth": null, "fourth_percent": 0}, "nominal_atomic_percent": {"As": 23.0, "Se": 42.0, "Te": 35.0}, "method": "One cell of this glass, which learned potentials quenched from the melt and DFT then relaxed. One cell's values scatter about the glass's. The melts were cooled under a load, which was chosen to bring six trial glasses near their measured densities. So fast a quench leaves more disorder than a real glass has, and the composition may really crystallise or unmix. VASP then calculated the cells in r²SCAN+rVV10 at one k-point, without spin. A cell counts as relaxed if no force is over 0.15 eV/Å. A learned potential proposes how the ions follow a strain or a field, and directions in which it slides are pinned. That can leave one cell's modulus a fifth too high. The moduli are Voigt's averages, an upper bound. Neighbours are counted within 0.4 Å of the sum of their covalent radii but not across four-membered rings, and their means are over the atoms. The mean bond length averages each kind of bond's median. The formation energy is from the elements' crystals and molecules, whose runs had their own cutoff and k-meshes, with no correction. The electrons' responses are plain r²SCAN's. The spectrum is of independent electrons on a finer mesh, with the empty bands raised by HSE06's shift. Tauc's line is fitted where α is 100,000 to 400,000 per cm. The index is at 1550 nm, from that spectrum alone. The index leaves out the defects' absorption, below the Tauc gap or under 0.25 eV in r²SCAN. A nearly gapless cell's index can be a fifth from the others'.", "check_against_measurements": {"summary": "Against measurements on chalcogenide films and glasses, this method's mean error, and its root-mean-square error in a change, were: density 3% low and 4% (32 cases, and 1 with no value); Young's modulus 14% low and 20% (32 cases); index 7% high and 11% (18 cases); dielectric constant κ 4% high and 24% (8 cases, and 2 with no value); Tauc gap 22% low and 29% (27 cases). Over amorphous materials of all sorts, they were 1% high and 2% for 50 bond lengths, and 1% high and 13% for 53 coordination numbers. Between like materials the Tauc gap did no better than predicting no change. There were too few cases to judge dielectric constant κ. No formation energy or thermal conductivity was compared.", "properties": {"density": {"bar": "met", "least_change_taken_as_resolved": "10%"}, "Young's modulus": {"bar": "missed, with an error in a change of 20%, against a bar of 13% and 44% for predicting no change", "least_change_taken_as_resolved": "22%"}, "refractive index": {"bar": "missed, with an error in a change of 11%, against a bar of 3.5% and 22% for predicting no change", "least_change_taken_as_resolved": "13%"}, "mean bond length": {"bar": "missed, with an error in a change of 2.7% among films, against a bar of 2% and 22% for predicting no change", "least_change_taken_as_resolved": "4%"}, "mean coordination number": {"bar": "missed, with an error in a change of 13% (15% among films), against a bar of 10% and 69% for predicting no change", "least_change_taken_as_resolved": "17%"}}, "failed": {"Tauc gap, between like materials": "an error in a change of 29%, against a bar of 9% and 24% for predicting no change"}}, "atoms_in_the_cell": {"As": 22, "Se": 41, "Te": 34}, "density_g_per_cm3": 5.037, "youngs_modulus_gpa": 17.345, "mean_coordination": 2.268, "mean_bond_length_angstrom": 2.557, "formation_energy_ev_per_atom": 0.035, "refractive_index": 3.753, "tauc_gap_ev": 0.929, "bulk_modulus_gpa": 14.431, "shear_modulus_gpa": 6.673, "hse06_gap_between_levels_at_gamma_ev": 0.354, "failures": ["It gave no response to a field. Its gap in r²SCAN is under 0.25 eV, which is too narrow for a finite field."], "structure_from_the_learned_potential": {"cubic_cell_side_angstrom": 14.506, "positions_angstrom": {"As": [[9.286, 5.202, 9.291], [11.121, 7.326, 6.092], [7.326, 7.279, 11.816], [2.249, 1.577, 6.771], [7.613, 1.164, 10.672], [9.362, 6.426, 3.264], [11.091, 3.783, 2.826], [3.938, 0.722, 10.212], [9.314, 12.162, 8.1], [9.188, 8.792, 8.787], [0.332, 0.641, 12.766], [3.345, 13.244, 4.727], [14.131, 11.873, 2.683], [2.562, 3.41, 4.075], [1.121, 13.442, 9.151], [5.66, 4.97, 2.846], [9.598, 11.105, 11.777], [5.531, 0.604, 6.677], [7.884, 1.711, 2.751], [11.579, 11.723, 0.581], [0.901, 4.067, 11.781], [10.51, 1.129, 8.849]], "Se": [[12.642, 13.623, 1.555], [7.099, 3.501, 4.127], [6.357, 1.675, 0.831], [10.011, 9.323, 13.365], [8.282, 1.952, 8.463], [2.537, 13.46, 11.113], [10.947, 10.459, 8.618], [1.037, 4.619, 9.413], [10.989, 13.728, 7.366], [4.936, 7.55, 11.873], [9.126, 6.09, 6.283], [9.479, 4.111, 11.606], [9.694, 14.335, 10.735], [4.095, 5.181, 4.667], [6.021, 13.971, 9.98], [9.641, 2.53, 1.312], [13.043, 3.742, 11.735], [10.214, 11.019, 2.52], [13.318, 10.119, 1.22], [11.151, 7.952, 3.749], [10.502, 7.23, 10.024], [3.536, 10.613, 9.006], [4.406, 2.594, 7.503], [7.026, 5.944, 9.383], [1.468, 10.127, 3.996], [4.648, 13.182, 14.067], [12.738, 5.584, 5.524], [4.802, 0.652, 4.329], [13.728, 13.013, 12.767], [13.63, 5.929, 9.196], [7.849, 10.07, 10.468], [4.246, 1.938, 12.266], [7.864, 12.379, 12.856], [3.865, 13.416, 7.175], [0.825, 1.316, 8.718], [8.95, 10.924, 6.025], [12.039, 5.075, 1.045], [13.009, 2.368, 3.135], [4.444, 6.046, 13.797], [1.159, 3.615, 6.019], [1.136, 14.058, 4.566]], "Te": [[1.367, 0.895, 0.67], [1.156, 4.573, 2.121], [1.096, 6.453, 12.938], [10.265, 2.726, 5.893], [1.749, 8.623, 1.149], [4.322, 3.207, 1.299], [9.823, 6.427, 0.589], [3.29, 6.619, 8.882], [9.282, 13.98, 14.293], [1.913, 10.528, 12.951], [4.877, 10.064, 5.063], [2.794, 13.13, 1.346], [5.514, 3.813, 10.878], [5.213, 8.709, 8.921], [13.021, 7.325, 12.984], [1.325, 9.812, 10.2], [13.171, 13.32, 10.306], [4.364, 7.625, 1.286], [11.673, 0.729, 4.614], [13.02, 2.266, 13.835], [7.375, 4.709, 12.894], [2.101, 7.377, 6.529], [0.489, 11.307, 6.052], [8.369, 12.84, 2.201], [4.633, 10.758, 13.162], [7.679, 8.698, 14.242], [7.42, 8.2, 3.162], [12.304, 4.121, 7.545], [0.681, 7.05, 3.243], [13.069, 9.642, 11.52], [6.552, 8.004, 5.819], [12.42, 11.435, 4.699], [6.944, 12.076, 5.015], [14.415, 8.824, 7.46]]}}, "structure_relaxed_by_dft": {"cubic_cell_side_angstrom": 14.487, "positions_angstrom": {"As": [[9.255, 5.091, 9.271], [11.156, 7.287, 6.107], [7.082, 7.294, 11.735], [2.355, 1.698, 6.8], [7.687, 1.273, 10.644], [9.228, 6.506, 3.195], [11.11, 3.892, 2.734], [4.006, 0.87, 10.325], [9.297, 12.223, 8.098], [9.071, 8.87, 8.753], [0.522, 0.624, 13.0], [3.316, 13.196, 4.872], [14.099, 11.824, 2.674], [2.751, 3.465, 4.068], [1.225, 13.572, 9.125], [5.884, 4.825, 2.84], [9.422, 11.217, 11.675], [5.622, 0.683, 6.685], [7.957, 1.568, 2.748], [11.576, 11.614, 0.528], [0.78, 3.923, 11.601], [10.658, 1.152, 8.863]], "Se": [[12.646, 13.518, 1.53], [6.995, 3.149, 4.25], [6.435, 1.57, 0.801], [9.819, 9.398, 13.238], [8.448, 2.065, 8.458], [2.659, 13.469, 11.059], [10.88, 10.497, 8.724], [0.487, 4.844, 9.365], [11.036, 13.748, 7.331], [4.666, 7.357, 11.758], [9.165, 6.059, 6.397], [9.421, 4.105, 11.644], [9.798, 14.429, 10.751], [4.208, 5.338, 4.493], [6.08, 14.138, 9.766], [9.555, 2.676, 1.306], [12.934, 3.411, 11.775], [10.214, 10.882, 2.468], [13.39, 10.074, 1.138], [11.064, 7.951, 3.759], [10.127, 7.252, 10.182], [3.6, 10.58, 8.995], [4.517, 2.699, 7.479], [6.94, 5.592, 9.074], [1.536, 10.119, 4.294], [4.952, 12.86, 0.048], [12.823, 5.624, 5.397], [4.744, 0.572, 4.328], [13.862, 12.981, 12.83], [12.839, 5.849, 9.506], [7.671, 10.222, 10.325], [4.425, 1.87, 12.434], [7.755, 12.581, 12.757], [3.968, 13.5, 7.264], [0.951, 1.47, 8.802], [8.933, 10.98, 6.046], [11.993, 5.117, 0.852], [12.943, 2.344, 3.026], [4.267, 5.743, 13.578], [1.346, 3.765, 6.012], [1.079, 14.016, 4.749]], "Te": [[1.553, 0.723, 0.929], [1.196, 4.506, 2.139], [1.014, 6.244, 12.915], [10.222, 2.857, 5.778], [2.2, 8.545, 1.276], [4.452, 3.141, 1.323], [9.784, 6.538, 0.571], [3.044, 6.619, 8.913], [9.32, 13.943, 14.291], [1.87, 10.642, 13.122], [4.855, 10.285, 5.077], [2.858, 12.853, 1.474], [5.603, 3.739, 10.719], [5.098, 8.52, 8.824], [12.938, 6.993, 12.09], [1.386, 9.8, 10.277], [13.294, 13.297, 10.374], [4.691, 7.369, 1.116], [11.577, 0.73, 4.554], [13.153, 2.254, 14.048], [7.254, 4.745, 12.834], [1.729, 7.378, 6.652], [0.401, 11.433, 6.12], [8.44, 12.764, 2.184], [4.532, 10.845, 12.899], [7.461, 8.735, 14.024], [7.34, 8.375, 3.109], [12.424, 3.844, 7.144], [0.796, 7.015, 3.163], [13.111, 9.658, 11.62], [6.407, 8.167, 5.792], [12.382, 11.368, 4.664], [7.006, 12.28, 5.071], [14.294, 9.006, 7.808]]}}, "run_times": ["melt and quench on a learned NEP in LAMMPS, and an anneal on PET-MAD-S 1.6, 6 runs (97 to 103 atoms): 659 to 716 s each on 4 vCPUs (Intel Xeon).", "r²SCAN+rVV10 relaxation in VASP, 6 runs (97 to 103 atoms): 674 to 3,077 s each on 16 vCPUs (AMD EPYC).", "r²SCAN response to a field in VASP, 2 runs (97 to 103 atoms): 2,668 to 5,653 s each on 16 vCPUs (AMD EPYC).", "r²SCAN+rVV10 force constants in VASP, 2 runs (97 to 103 atoms): 630 to 1,060 s each on 16 vCPUs (AMD EPYC).", "r²SCAN+rVV10 elastic constants in VASP, 6 runs (97 to 103 atoms): 956 to 2,371 s each on 16 vCPUs (AMD EPYC).", "HSE06 levels in VASP, 4 runs (97 to 103 atoms): 215 to 267 s each on 16 vCPUs (AMD EPYC, Intel Xeon).", "r²SCAN optical spectrum in VASP, 4 runs (97 to 103 atoms): 507 to 1,083 s each on 16 vCPUs (AMD EPYC, Intel Xeon).", "r²SCAN response to a field in VASP, with no result, 2 runs: 78 to 176 s each on 16 vCPUs (AMD EPYC, Intel Xeon)."]}